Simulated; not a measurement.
{"formula": "Tl2Hg3Se4", "space_group": "C2/c", "property": "relaxed structure and ground state", "method": {"name": "LAK", "program": "VASP 6.6.1", "in_general": "The crystal is relaxed with density functional theory in VASP, a plane-wave PAW code, using LAK, a meta-GGA functional, with spin. DFT starts from a learned potential's guess (PET-MAD or PET-OMat) where that lies near the starting structure, and from the starting structure too where the guess goes far. A few collinear magnetic orders are tried wherever a moment survives, and the relaxation keeps the starting symmetry unless such an order lowers it. All this is at 0 K, for perfectly ordered crystals, without zero-point energy, spin–orbit coupling, a Hubbard U or long-range dispersion forces. VASP gives the energies, forces and stresses, and our own optimiser moves the atoms and the cell, with the stress corrected for the finite cutoff.", "caveats": ["Spin–orbit coupling, which is left out, may narrow this gap. In our tests on 202 insulators with thallium, pooled over methods from PBE and r²SCAN to hybrids and G₀W₀, it took 0.15 eV off the gap in the median, and up to 1.0."]}, "structure": {"cell": {"a": 12.751, "b": 7.059, "c": 14.457, "beta": 114.56}, "sites": [["Tl", "8f", 0.1837, 0.0778, 0.0603], ["Hg", "4e", 0, 0.1205, 0.25], ["Hg", "8f", 0.0543, 0.3936, 0.653], ["Se", "8f", 0.0842, 0.34, 0.4226], ["Se", "8f", 0.1739, 0.1189, 0.7497]], "relaxed_in": "LAK", "starting_structure": "a measured one from the Crystallography Open Database", "before_relaxation": {"space_group": "C2/c", "cell": {"a": 11.977, "b": 6.926, "c": 13.203, "beta": 116.36}, "sites": [["Tl", "8f", 0.1648, 0.0865, 0.0456], ["Hg", "4e", 0, 0.1338, 0.25], ["Hg", "8f", 0.0625, 0.3835, 0.6529], ["Se", "8f", 0.0972, 0.3621, 0.4309], ["Se", "8f", 0.1828, 0.1018, 0.7631]]}}, "values": {"volume_Å3_per_atom": 32.87, "density_g_per_cm3": 7.44, "formation_energy_eV_per_atom": -0.266, "band_gap_eV": 1.72, "least_direct_gap_eV": 1.89, "magnetic_order": "none"}, "measured": ["Measured at an unlisted temperature: a = 11.977 Å, b = 6.926 Å, c = 13.203 Å and β = 116.36° (Johnsen et al., Chemistry of Materials, 2011; COD 4000818). The relaxed volume is 20.6% larger. In the measured cell, the relaxed fractional coordinates put every atom within 0.24 Å of its measured place."], "notes_on_the_results": {"notes": ["Relaxed Tl₂Hg₃Se₄: space group C2/c, 18 atoms in the primitive cell, 32.87 Å³ per atom, 7.44 g/cm³", "Neighbours: Tl has 4 Se at 3.12 to 3.49 Å and 1 Tl at 3.78 Å [TlSe₄, all to one side, with angles of 74 to 162°; 1 more Se at 3.98 Å]. Hg1 has 4 Se (2 at 2.75 and 2 at 2.79 Å) [HgSe₄ tetrahedron]. Hg2 has 2 Se at 2.50 Å (169° apart) [2 more Se at 3.53 Å]. Se1 has 2 Hg at 2.50 and 2.75 Å (95° apart) and 2 Tl at 3.32 and 3.49 Å. Se2 has 2 Hg at 2.50 and 2.79 Å (100° apart) and 2 Tl at 3.12 and 3.36 Å. The shortest Hg–Hg distance is 3.61 Å and Tl–Hg 3.99 Å.", "Formation energy: −0.266 eV per atom, from hcp Tl (space group P6_3/mmc), fcc Hg (space group Fm-3m, not its usual form) and trigonal Se (space group P3_121).", "Magnetism: no moments survive from a start with parallel spins.", "Band gap (LAK): 1.72 eV, indirect, from the zone-boundary point k = (0.5, 0.5, 0) to Γ. The least direct gap is 1.89 eV, at Γ. Spin–orbit coupling, which is left out, may narrow this gap. In our tests on 202 insulators with thallium, pooled over methods from PBE and r²SCAN to hybrids and G₀W₀, it took 0.15 eV off the gap in the median, and up to 1.0. Here k is in the reciprocal axes of the conventional cell."]}, "run_times": {"this_calculation": ["VASP, LAK single point (18 atoms, 15 k-points, spin-polarised, light settings): 4.7 min on 16 vCPUs (Intel Xeon).", "The learned potential PET-OMat, finite-difference Hessian to precondition DFT's relaxation, 3 runs (18 atoms): 9 to 11 s each on 4 vCPUs, summing to 30 s.", "VASP, LAK relaxation, 3 runs (18 atoms): from 8.9 min (15 k-points, 3 steps) to 28 min (15 k-points, 10 steps) on 16 vCPUs (AMD EPYC), summing to 52 min.", "VASP, LAK single point with band energies (18 atoms, 15 k-points, bands at 66 k-points): 15 min on 16 vCPUs (AMD EPYC).", "Together these used 19 vCPU-hours."]}}